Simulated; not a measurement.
{"formula": "GaS", "space_group": "P6_3/mmc", "property": "the gap and the moments in a hybrid functional", "method": {"name": "a hybrid functional, starting from the crystal as relaxed in r²SCAN+rVV10", "program": "dft", "settings": {"hybrid": "r2SCANh"}, "run_in": "r²SCANh", "as_run": ["The DFT code calculated the crystal as relaxed in r²SCAN+rVV10, with no atom moved, in r²SCANh, which has 10% exact exchange at every range, with the rest of exchange and correlation from r²SCAN."], "in_general": "Bands and any moments are made self-consistent in the hybrid from the ground state's magnetic order, with atoms held and without spin–orbit coupling. The less a crystal screens, the more exact exchange it needs. In our tests against 125 nonmagnetic solids' measured gaps, HSE06 was mostly nearer where PBE0 gave under 5 eV, which averaged 0.5 too wide. PBE0 was nearer above. Beyond 6.5 eV both fell short. The DFT code gives the levels and the moments, and our own scripts find the band edges among them."}, "notes": ["The DFT code calculated the crystal as relaxed in r²SCAN+rVV10, with no atom moved, in r²SCANh, which has 10% exact exchange at every range, with the rest of exchange and correlation from r²SCAN."], "values": {"band_gap_by_r²SCANh_in_eV": 2.42}, "structure": {"cell": {"a": 3.579, "c": 15.565}, "sites": [["Ga", "4f", "1/3", "2/3", 0.1717], ["S", "4f", "1/3", "2/3", 0.6029]], "relaxed_in": "r²SCAN+rVV10", "starting_structure": "a measured one from the Crystallography Open Database"}, "notes_on_the_results": {"notes": ["Band gap (r²SCANh): 2.42 eV, indirect, from Γ to M. The least direct gap is 2.85 eV, at Γ. r²SCAN+rVV10's own gap is 1.86 eV, and its least direct gap is 2.24 eV."]}, "run_times": {"this_calculation": ["r²SCANh single point with band energies (8 atoms, 98 k-points, bands at 4 k-points): 28 s on 16 vCPUs (AMD EPYC)."]}}